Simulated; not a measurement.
{"formula": "ScTaVO6", "space_group": "P4_2nm", "property": "band gap", "method": {"name": "HSE06, without phonons or spin–orbit coupling, but for the values that name the coupling", "program": "dft", "known_error": "In our tests on seven magnetic oxides of Ti or V, HSE06's gap was 0.9 to 2.2 eV wider than the measured one."}, "notes": ["HSE06's band edges were sought on its k-mesh, at points where the ground state's bands lie at or near their edges, and where its own levels pointed to a narrower gap. So a place that symmetry doesn't fix is usually taken from those bands, and is only rough.", "Excitations within a partly filled d shell can absorb light far below this gap.", "That is with the moments along c, and is only an estimate, since a magnet's band edges may be other states in the two methods.", "Coordinates of k are in the reciprocal axes of the conventional cell.", "The remaining notes are on the crystal's structure and ground state.", "r²SCAN+U can choose the wrong magnetic order, or give one to a crystal that really has none.", "A U can give moments to a compound with one d electron that really has none, as it does the metal SrVO₃, and VO₂, whose ions really pair."], "values": {"band_gap_eV": 2.78, "gap_type": "direct", "valence_top_at": "near k = (0.21, 0.21, 0)", "conduction_bottom_at": "near k = (0.21, 0.21, 0)", "least_direct_gap_eV": 2.78, "band_gap_with_spin_orbit_eV": 2.78, "sizes_of_the_largest_moments_within_atomic_spheres_μB": {"V": 0.81}}, "structure": {"cell": {"a": 4.66, "c": 9.236}, "sites": [["Sc", "2a", 0, 0, 0], ["Ta", "2a", 0, 0, 0.3382], ["V", "2a", 0, 0, 0.6698], ["O", "4c", 0.1871, 0.1871, 0.5052], ["O", "4c", 0.201, 0.201, 0.8274], ["O", "4c", 0.2107, 0.2107, 0.1803]], "relaxed_in": "r²SCAN+U (U = 1 eV on V)", "starting_structure": "a calculated one from the Alexandria database"}, "ground_state": {"method": "r²SCAN+U", "program": "dft", "energy_above_hull_meV_per_atom": 50, "band_gap_eV": 1.21, "band_gap_with_spin_orbit_eV": 1.21, "magnetic_order": "ferromagnetic"}, "notes_on_the_results": {"notes": ["Both edges belong to the majority spin.", "Spin–orbit coupling doesn't change the gap in r²SCAN+U on this structure, and so is taken not to change HSE06's."]}, "run_times": {"this_property": ["HSE06 single point with band energies (18 atoms, 75 k-points, bands at 9 k-points, spin-polarised): 90 s on 16 vCPUs (AMD EPYC)."]}}